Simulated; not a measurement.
{"formula": "TiPdZn", "space_group": "I4mm", "property": "magnetic ground state among collinear orders", "method": {"name": "r²SCAN", "program": "dft", "known_error": "On metals with no moment on V to Ni or in an f shell in our tests, it told rightly whether a magnet has a net moment or is an antiferromagnet in 4 of 7, gave moments to 7 of 18 that have no magnetic order, and made weak magnets' moments several times too large. Its competing phases and elements may have used any of our builds. Put on one zero, their energies agreed within 0.13 meV per atom in nine of ten, but about one magnetic run in fifty ended in another state."}, "notes": ["The moments are spins alone, and a site's is that within a sphere whose radius is about 0.4 of its atom's shortest bond.", "r²SCAN can give a metal moments that are too large, or that the real one lacks, and can choose the wrong order."], "caution": "Some of these results are doubtful; see the notes after them.", "values": {"magnetic_order": "antiferromagnetic", "kind_of_order_is_decided_in_this_method": true, "net_moment_μB_per_formula_unit": 0.0, "site_moments_μB": {"Ti": [0.52, -0.52], "Pd": [0.04, -0.04]}, "list_of_orders": [{"order": "the ground state's order (spins opposed in none of the Ti–Ti pairs at 3.25 Å and all at 4.82 Å)", "energy_meV_per_magnetic_atom": -7.4}, {"order": "parallel spins", "energy_meV_per_magnetic_atom": 0}, {"order": "spins opposed in half of the Ti–Ti pairs at 3.25 Å and half at 4.82 Å (0.4 μB on Ti)", "energy_meV_per_magnetic_atom": 9.6}, {"order": "spins opposed in 1/4 of the Ti–Ti pairs at 3.25 Å and 1/4 at 4.82 Å (0.4 μB on Ti)", "energy_meV_per_magnetic_atom": 12.9}]}, "structure": {"cell": {"a": 3.254, "c": 8.454}, "sites": [["Ti", "2a", 0, 0, 0], ["Pd", "2a", 0, 0, 0.3283], ["Zn", "2a", 0, 0, 0.6689]], "relaxed_in": "r²SCAN", "starting_structure": "a calculated one from the Open Quantum Materials Database"}, "ground_state": {"method": "r²SCAN", "program": "dft", "energy_above_hull_meV_per_atom": 28}, "notes_on_the_results": {"notes": ["By their coarse meshes of k-points, the list's energies can be several meV off.", "The crystal lies 28 meV per atom above another structure of this formula, one built by analogy with a form of TiPtAl, in space group P6_3/mmc.", "Spins are parallel out to 4.60 Å, and opposed in all of the Ti–Ti pairs at 4.81 Å and in none at 6.51 Å. The spins form alternating (001) layers, 4.2 Å apart.", "This is the lowest state found from eight collinear starts. The list's distances and energies, per Ti, are from rougher runs with fewer k-points, on the structure relaxed from parallel spins. With the two compared states relaxed and with the full k-points, this state lies 7.6 meV per Ti below parallel spins. The list leaves out further states, from +18.9 up."]}}